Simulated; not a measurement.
{"formula": "ZnO", "space_group": "Fm-3m", "property": "Raman spectrum", "method": {"name": "harmonic modes at Γ, from force constants and Born charges by perturbation theory in r²SCAN", "program": "The DFT code, with our own scripts for the modes and their symmetries", "known_error": "In our tests on 40 insulators, half of 110 measured Raman lines were met within 1.4%, and nine in ten within 7%."}, "notes": ["The remaining notes are on the crystal's structure and ground state.", "A real form can lie above another if it is made at high pressure or temperature. DFT can also misrank two forms, as r²SCAN puts rutile above anatase, and hcp Co above bcc.", "The gap of an oxide of Zn, Cd, In or tetravalent Sn in r²SCAN is often half the real one."], "caution": "The crystal's structure or ground state is in some doubt; see the notes after the results.", "structure": {"cell": {"a": 4.267}, "sites": [["Zn", "4a", 0, 0, 0], ["O", "4b", 0.5, 0.5, 0.5]], "relaxed_in": "r²SCAN", "starting_structure": "a calculated one from the Materials Project"}, "values": {"lines_allowed_by_symmetry": 0, "strongest_line_cm-1": null, "strongest_line_percent_of_area": null, "strongest_line_efficiency_1e-9_per_cm_per_sr": 0, "total_efficiency_1e-9_per_cm_per_sr": 0, "lines": [], "optical_modes_by_where_symmetry_allows_them": {"infrared": "T1u"}, "mean_electronic_permittivity": 4.76}, "measured": ["Measured on ZnO (wurtzite, P63mc): electronic permittivity 3.75.", "Measured on ZnO (P63mc): electronic permittivity 3.7 (optical frequencies).", "Measured on ZnO (2H, P63mc): electronic permittivity 3.72."], "ground_state": {"method": "r²SCAN", "program": "dft", "energy_above_hull_meV_per_atom": 103, "magnetic_order": "none"}, "notes_on_the_results": {"notes": ["There is no first-order Raman line. Weaker scattering by pairs of phonons isn't calculated.", "A separate calculation of its harmonic spectrum, by frozen waves, found no imaginary mode at its own wavevectors.", "The remaining notes are on the crystal's structure and ground state.", "The crystal lies 103 meV per atom above another structure of this formula, a measured one (COD 2300450) in space group P6_3mc."]}, "run_times": {"this_property": ["r²SCAN DFPT Γ-point phonons, permittivity and Born charges with their ground state (2 atoms, 432 k-points, further k-points of its own for the field's response): 10 s on 4 vCPUs (AMD EPYC)."]}}